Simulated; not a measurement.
{"formula": "Ti2Nb2C3", "space_group": "C2/m", "property": "plasma frequency and Fermi velocity", "method": {"name": "r²SCAN", "program": "The DFT code and BoltzTraP2 26.3.1", "known_error": "In our tests on 28 metals, its plasma frequencies missed the measured ones by 13% in the median and were mostly too high, most of all in the magnets Fe and FeSn, at 1.7 and 2.6 times the measured."}, "notes": ["BoltzTraP2 interpolated the bands from 1886 irreducible k-points. The sums over the Fermi surface are at 300 K, without spin–orbit coupling. The plasma frequency is Drude's, unscreened. All electrons are taken to have one mean free path λ, which isn't calculated. Correlations that make electrons heavier are left out."], "structure": {"cell": {"a": 10.194, "b": 3.116, "c": 5.384, "beta": 99.59}, "sites": [["Ti", "4i", 0.3736, 0, 0.1106], ["Nb", "4i", 0.1313, 0, 0.3661], ["C", "2a", 0, 0, 0], ["C", "4i", 0.2501, 0, 0.7535]], "relaxed_in": "r²SCAN", "starting_structure": "a calculated one from the Alexandria database"}, "values": {"plasma_frequency_eV": 3.23, "rms_fermi_velocity_1e5_m_per_s": 3.88, "resistivity_times_mean_free_path_1e-16_ohm_m2": 20.0, "lowest_plasma_frequency_eV": 2.59, "highest_plasma_frequency_eV": 3.9, "resistivity_times_mean_free_path_along_best_axis_1e-16_ohm_m2": 14.6, "resistivity_times_mean_free_path_along_worst_axis_1e-16_ohm_m2": 29.9}, "ground_state": {"method": "r²SCAN", "program": "dft", "energy_above_hull_meV_per_atom": 11, "magnetic_order": "none"}, "notes_on_the_results": {"notes": ["The plasma frequency is 3.90 eV along b, 3.05 along c and 2.59 normal to the bc plane, with a root mean square of 3.23.", "The resistivity times λ is 14.6 × 10⁻¹⁶ Ω m² along b, 20.8 at 2° from the normal to the ab plane and 29.9 at 2° from a, with a harmonic mean of 20.0."]}, "run_times": {"this_property": ["r²SCAN single point with band energies, 5 runs (7 atoms, 600 k-points): from 8 s (bands at 262 k-points) to 17 s (bands at 1,886 k-points) on 16 vCPUs (AMD EPYC), summing to 56 s.", "BoltzTraP2, band interpolation and Boltzmann transport, 3 runs (7 atoms, 4 bands): from 4 s (262 irreducible k-points) to 13 s (1,886 irreducible k-points) on 4 vCPUs (AMD EPYC), summing to 22 s.", "Together these used 16 vCPU-minutes."]}}